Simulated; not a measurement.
{"formula": "Ca6ZnAl", "space_group": "I4/mmm", "property": "optical response and colour of a metal", "method": {"name": "r²SCAN", "program": "dft", "known_error": "In our tests on 21 metals, its reflectance near 633 nm missed the measured one by 4 percentage points in the median, but by 19 to 28 in copper, TiN and AuAl₂, and in an earlier test by 38 in VN."}, "notes": ["The spectrum is that of independent particles, without local fields or spin–orbit coupling. The free electrons' damping isn't calculated, but taken as 0.1 eV. The transitions between bands are smeared by 0.1 eV, and their lifetimes, which would smooth peaks and dips, are left out.", "A reflectance is a flat surface's at normal incidence, and the colour is that of its mirror reflection in daylight. They and ε are means over polarisations. The film is free-standing and has that mean ε, and the sunlight is AM1.5G. The sphere is far smaller than the wavelength, and a value for a range is a mean over photon energy.", "The lowest plasmon is taken as the first energy at which ε₁ rises through zero with an ε₂ under 2, or under 5 if that zero is sharp. The strongest peak of energy loss can lie far higher. Over 8 eV ε₁ often grazes zero, so the plasmon can be many eV wide, and another zero could have counted. Its energy hasn't been tested against measurement."], "structure": {"cell": {"a": 5.343, "c": 18.981}, "sites": [["Ca", "4e", 0, 0, 0.2513], ["Ca", "8g", 0, 0.5, 0.0938], ["Zn", "2a", 0, 0, 0], ["Al", "2b", 0, 0, 0.5]], "relaxed_in": "r²SCAN", "starting_structure": "a calculated one from the Alexandria database"}, "values": {"unscreened_plasma_energy_of_free_electrons_eV": 3.43, "least_unscreened_plasma_energy_over_polarisations_eV": 2.97, "polarisation_of_plasmon_and_onset": "along c", "lowest_plasmon_eV": 9.57, "interband_onset_eV": null, "reflectance_percent": {"450 nm": 42, "550 nm": 67, "633 nm": 75, "650 nm": 75}, "permittivity_at_633_nm": {"ε1": -9.2, "ε2": 5.3}, "interband_ε2": {"0.5 eV": 78, "0.75 eV": 35, "1 eV": 26, "1.25 eV": 20, "1.5 eV": 11, "2 eV": 4.8, "3 eV": 4.6, "5 eV": 2.8}, "plasmonic_quality_−ε1/ε2_at_633_nm": 1.8, "colour_CIELAB": {"L*": 85, "a*": -1, "b*": 21, "C*": 21}, "sunlight_absorbed_by_an_opaque_piece_percent": 30, "daylight_through_a_10_nm_film_percent": 60, "width_of_hyperbolic_range_eV": 0.0, "absorption_of_a_small_sphere_in_water_um2_per_um3": {"400 to 700 nm": 51, "700 to 1350 nm": 5.1}, "mean_interband_ε2_from_800_to_2500_nm": 29}, "ground_state": {"method": "r²SCAN", "program": "dft", "energy_above_hull_meV_per_atom": 31, "magnetic_order": "none"}, "notes_on_the_results": {"notes": ["The free electrons' plasma energy is 3.43 eV (3.0 across c and 4.2 along c). The plasmon is given for light polarised along c, where the crystal conducts best. That polarisation's ε₁ first rises through zero at 4.16 eV, but with an ε₂ of 2.6 that is too damped to count as a plasmon. With such a loss a zero counts only if its width is under a fifth of its energy, and this one's width is 2.75 eV. The lowest zero that is sharp, or has little loss, is the plasmon at 9.57 eV.", "Up to 8 eV, the mean ε₂ of the transitions between bands has a local peak of 4.6 at 3.0 eV. For light polarised along c, the ε₂ of the transitions between bands is already over 1 at 0.3 eV, the lowest energy that is looked at, so no onset is given. A clear window, in which it stays under 1 just above the plasmon, is looked for only where the plasmon lies under 5 eV.", "At 633 nm, depending on the polarisation, it reflects 76% across c and 73% along c, a contrast of 2 points by the unrounded values.", "Between 0.5 and 5 eV, a small sphere of it in water absorbs with its most prominent peak at 2.53 eV, where its cross-section for each volume is 78 μm² per μm³ and ε is −3.8 + 3.2i for the polarisation that absorbs most. By 5 eV that cross-section has risen further, to 103. The sphere's plasmon needs ε₁ near −3.5 and a small ε₂.", "From 4.16 eV to 4.75 eV, ε₁ is negative for one polarisation and positive for another. But to count as hyperbolic it has to be larger in size than ε₂ in both, and no such range is 0.05 eV wide. Within that stretch it comes nearest at 4.56 eV, where ε is −0.88 + 2.6i across c and 0.80 + 3.3i along c."]}, "run_times": {"this_property": ["r²SCAN single point with independent-particle optics (8 atoms, 243 k-points, 142 bands, k·p interpolation between the k-points): 77 s on 4 vCPUs (AMD EPYC)."]}}